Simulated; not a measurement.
{"formula": "Sr2RhPd3Sn4", "space_group": "P-4m2", "property": "plasma frequency and Fermi velocity", "method": {"name": "r²SCAN", "program": "The DFT code and BoltzTraP2 26.3.1", "known_error": "In our tests on 28 metals, its plasma frequencies missed the measured ones by 13% in the median and were mostly too high, most of all in the magnets Fe and FeSn, at 1.7 and 2.6 times the measured."}, "notes": ["BoltzTraP2 interpolated the bands from 594 irreducible k-points. The sums over the Fermi surface are at 300 K, without spin–orbit coupling. The plasma frequency is Drude's, unscreened. All electrons are taken to have one mean free path λ, which isn't calculated. Correlations that make electrons heavier are left out."], "structure": {"cell": {"a": 4.556, "c": 11.055}, "sites": [["Sr", "2g", 0, 0.5, 0.2462], ["Rh", "1a", 0, 0, 0], ["Pd", "1b", 0.5, 0.5, 0], ["Pd", "2g", 0, 0.5, 0.6354], ["Sn", "1c", 0.5, 0.5, 0.5], ["Sn", "1d", 0, 0, 0.5], ["Sn", "2g", 0, 0.5, 0.878]], "relaxed_in": "r²SCAN", "starting_structure": "a calculated one from the Alexandria database"}, "values": {"plasma_frequency_eV": 4.64, "rms_fermi_velocity_1e5_m_per_s": 6.01, "resistivity_times_mean_free_path_1e-16_ohm_m2": 14.4, "lowest_plasma_frequency_eV": 3.07, "highest_plasma_frequency_eV": 5.25, "resistivity_times_mean_free_path_along_best_axis_1e-16_ohm_m2": 11.0, "resistivity_times_mean_free_path_along_worst_axis_1e-16_ohm_m2": 38.0}, "ground_state": {"method": "r²SCAN", "program": "dft", "energy_above_hull_meV_per_atom": 8, "magnetic_order": "none"}, "notes_on_the_results": {"notes": ["The plasma frequency is 5.25 eV in the ab plane and 3.07 along c, with a root mean square of 4.64. On their own k-mesh, these sums have 0.52 states per eV and atom at the Fermi level.", "The resistivity times λ is 11.0 × 10⁻¹⁶ Ω m² in the ab plane and 38.0 along c, with a harmonic mean of 14.4."]}, "run_times": {"this_property": ["r²SCAN single point with band energies (10 atoms, 196 k-points, bands at 40 k-points): 39 s on 4 vCPUs (AMD EPYC).", "r²SCAN single point with band energies, 6 runs (10 atoms, 196 k-points): from 14 s (bands at 228 k-points) to 51 s (bands at 320 k-points) on 16 vCPUs (AMD EPYC), summing to 3.1 min.", "BoltzTraP2, band interpolation and Boltzmann transport, 4 runs (10 atoms, 8 bands): from 4 s (40 irreducible k-points) to 8 s (594 irreducible k-points) on 4 vCPUs (AMD EPYC), summing to 22 s.", "Together these used 54 vCPU-minutes."]}}